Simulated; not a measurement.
{"formula": "AgZnGaS3", "space_group": "Cm", "property": "surface energy and band edges", "of": {"face": "(1 1 0)", "terminations": ["half a plane of Ag, with S at 0.64 Å and Zn at 1.20 Å beneath it as cut", "half a plane of Ag, with S at 0.66 Å and Ga at 1.21 Å beneath it as cut"]}, "method": {"name": "r²SCAN on a slab", "program": "dft"}, "notes": ["The cut leaves half of one plane on each side, and a face that ends in a whole plane can have very different values.", "The cut breaks 5.8 Ag–S (2.54 to 2.55 Å), 2.9 Ga–S (2.34 Å) and 2.9 Zn–S (2.33 Å) bonds per nm², for the two new faces together.", "The slab's two sides differ, so its energy and stress are their means, and any pair of numbers is in the order of the terminations.", "The slab is bare and stoichiometric. A learned potential (PET-OMat) chose its cut.", "The remaining notes are on the crystal's structure and ground state.", "r²SCAN puts Cu's and Ag's filled d levels too high, so such a compound's gap is typically 0.6 to 1.1 eV too narrow, and can close."], "caution": "Some of these results are doubtful; see the notes after them.", "structure": {"cell": {"a": 12.933, "b": 3.798, "c": 5.666, "beta": 115.86}, "sites": [["Ag", "2a", 0, 0, 0], ["Zn", "2a", 0.3326, 0, 0.3155], ["Ga", "2a", 0.6638, 0, 0.6643], ["S", "2a", 0.1777, 0, 0.4378], ["S", "2a", 0.4986, 0, 0.6981], ["S", "2a", 0.8182, 0, 0.0662]], "relaxed_in": "r²SCAN", "starting_structure": "a calculated one, made by putting other elements into a structure from the Materials Project or the Crystallography Open Database and relaxing it with the learned potential PET-OMat", "slab": {"atoms": 72, "thickness_A": 21.7, "surface_cell": {"a": 5.67, "b": 12.24, "gamma": 89.9}}}, "values": {"mean_surface_energy_J_per_m2": null, "ionisation_energy_eV": null, "electron_affinity_eV": null}, "ground_state": {"method": "r²SCAN", "program": "dft", "energy_above_hull_meV_per_atom": 22, "magnetic_order": "none"}, "notes_on_the_results": {"notes": ["As cut, the slab has an electric field inside, from a polar cut or from charge that passes between its sides, and it wasn't relaxed. Another termination of this face needn't have one. Such a field tilts a slab's levels, and makes its energy depend on its thickness. So its figures are unreliable, and none is given as a value."], "on_the_method": {"known_error": "None applies, since it gives no value."}}, "run_times": {"this_property": ["The learned potential PET-OMat, first guess at the structure, which DFT may not use (6 atoms): 8 s on 4 vCPUs (Intel Xeon).", "The learned potential PET-OMat, screening and relaxations of candidate slabs, 5 runs (at most 128 atoms): from 41 s (1 face) to 2.3 min (14 faces) on 16 vCPUs, summing to 5.8 min.", "r²SCAN relaxation in a fixed cell (36 atoms, 6 k-points, cell with vacuum, 5 steps): 55 s on 4 vCPUs (Intel Xeon 6975P-C).", "r²SCAN relaxation in a fixed cell (54 atoms, 6 k-points, cell with vacuum, 5 steps): 38 s on 16 vCPUs (AMD EPYC).", "r²SCAN single point, 10 runs: from 6 s (6 atoms, 104 k-points) to 95 s (24 atoms, 24 k-points, cell with vacuum) on 4 vCPUs, summing to 5.4 min.", "r²SCAN single point, 14 runs: from 26 s (36 atoms, 12 k-points, cell with vacuum) to 4.4 min (72 atoms, 50 k-points, cell with vacuum) on 16 vCPUs (AMD EPYC), summing to 18 min.", "r²SCAN single point with band energies (54 atoms, 8 k-points, bands at 22 k-points, cell with vacuum): 74 s on 16 vCPUs (AMD EPYC).", "r²SCAN single point with band energies, 2 runs (6 atoms, bands at 1 k-point): 10 s (135 k-points) and 13 s (72 k-points) on 4 vCPUs (AMD EPYC).", "HSE06 single point with band energies (6 atoms, 135 k-points, bands at 1 k-point): 27 s on 16 vCPUs (AMD EPYC).", "HSE06 single point (36 atoms, 6 k-points, cell with vacuum): 9.9 min on 16 vCPUs (AMD EPYC).", "Together these used 10 vCPU-hours.", "These runs were for 6 cuts of its faces together."]}}